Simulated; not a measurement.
{"formula": "Tl3MgNi2F9", "space_group": "P-3m1", "property": "effective masses", "method": {"name": "r²SCAN+U without spin–orbit coupling or phonons, as the bare bands' conductivity masses, averaged over each edge's carriers at 300 K", "program": "The DFT code and BoltzTraP2 26.3.1", "known_error": "We have no test on magnets, whose masses depend strongly on the functional and the U."}, "notes": ["A carrier's mass is the harmonic mean over directions.", "The distance to the next band is the least at one k-point, among the states within 0.1 eV of the edge.", "Spin–orbit coupling on its heavy atoms can change the masses markedly.", "The moments are held in their order, which a real crystal may have lost at 300 K. Another order, even of nearly the same energy, can halve or double a heavy mass.", "These masses can depend strongly on the U, and with the same U two codes differed by a quarter in one of our tests. Real carriers in such a crystal may hop as small polarons, which are left out.", "The remaining notes are on the crystal's structure and ground state.", "In our tests on five chlorides and bromides, the gap in r²SCAN with a U was up to 1.5 eV too narrow. We have tested no fluoride, whose gap may be several eV too narrow.", "r²SCAN+U can choose the wrong magnetic order, or give one to a crystal that really has none."], "values": {"electron_mass_mₑ": 1.8, "electron_masses_by_direction_mₑ": {"in the ab plane": 1.7, "along c": 2.0}, "electron_density_of_states_mass_mₑ": 3.2, "effective_density_of_conduction_states_at_300_K_per_cm3": 1.4e+20, "conduction_bottom_at": "L", "distance_to_the_next_conduction_band_of_its_spin_eV": 0.18, "hole_mass_mₑ": 1.9, "hole_masses_by_direction_mₑ": {"in the ab plane": 1.9, "along c": 1.9}, "hole_density_of_states_mass_mₑ": 6.0, "effective_density_of_valence_states_at_300_K_per_cm3": 3.7e+20, "valence_top_at": "M", "distance_to_the_next_valence_band_of_its_spin_eV": 0.06}, "structure": {"cell": {"a": 5.778, "c": 7.078}, "sites": [["Tl", "1a", 0, 0, 0], ["Tl", "2d", "1/3", "2/3", 0.3303], ["Mg", "1b", 0, 0, 0.5], ["Ni", "2d", "1/3", "2/3", 0.8311], ["F", "3e", 0.5, 0, 0], ["F", "6i", 0.1659, 0.8341, 0.6655]], "relaxed_in": "r²SCAN+U (U = 2.4 eV on Ni)", "starting_structure": "a calculated one from the Alexandria database"}, "ground_state": {"method": "r²SCAN+U", "program": "dft", "energy_above_hull_meV_per_atom": 2, "magnetic_order": "antiferromagnetic"}, "run_times": {"this_property": ["r²SCAN+U single point with band energies, 7 runs (15 atoms, 243 k-points, spin-polarised): from 15 s (bands at 1 k-point) to 2.1 min (bands at 320 k-points) on 16 vCPUs (Intel Xeon), summing to 6.7 min.", "BoltzTraP2, band interpolation and Boltzmann transport (15 atoms, 10 bands, 766 irreducible k-points): 22 s on 4 vCPUs (AMD EPYC).", "Together these used 1.8 vCPU-hours."]}}